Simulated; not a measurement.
{"property": "hyperfine couplings of a paramagnetic defect, as ESR and ENDOR would see them", "host": "zinc-blende GaP", "formula": "GaP", "defect": "Cd on a site of Ga next to Mg on a site of Ga", "symbol": "Cd_Ga–Mg_Ga", "charge": -1, "spin_S": "1/2", "method": "Every coupling is calculated by DFT, and not measured, in the plane-wave PAW program VASP 6.6.1 (a patched build), with the tensors as in Szász, Hornos, Marsman and Gali (Phys. Rev. B 88, 075202). Each is under its method's name: the screened hybrid HSE06; DD-PBE0, an unscreened hybrid with a share of 1/ε∞ = 0.107 of exact exchange (with ε∞ from r²SCAN in our DFT code); the meta-GGA r²SCAN; or the GGA PBEsol. With less exact exchange a trapped carrier tends to spread further. The cell has 216 sites, on r²SCAN's lattice from our DFT code, with one mean-value k-point, a cutoff of 405 eV and the PAW files Cd_GW, Ga_GW, Mg_pv and P_GW. The starting structure and the spin came from an earlier search over sites, shapes and spins, in r²SCAN and HSE06 in our DFT code. HSE06 relaxed it at that spin, aiming at forces under 0.05 eV/Å. Each method was then made self-consistent at that one structure and spin, from HSE06's orbitals. To show the one k-point's error, which is probably smaller in the hybrids, PBEsol was also run on a 2×2×2 Monkhorst–Pack mesh. It leaves out the frozen core's polarisation at Cd, Ga, Mg and P. No quadrupole coupling is given for Ga, as the field gradient there depends too much on the PAW file or on spin–orbit coupling. The calculation is scalar-relativistic, with no spin–orbit coupling, and so has no g shift and no orbital term. It has no vibrations either. Nuclear spins, moments and abundances are from EasySpin's table, after Stone (IAEA INDC(NDS)-0658 and 0650).", "lab_check": "For nuclei other than transition-metal guests' own, the method passed its check against 73 measured couplings of 45 centres: HSE06's median error in a coupling's size was 7%, with 65 within 30%. DD-PBE0's was 7%, r²SCAN's 10% and PBEsol's 19%. HSE06's median error in 16 measured quadrupole couplings' sizes was 8%, and 58 of 71 centres had the point group of their source's model. Signs weren't checked, and many of the measured values were read from abstracts or from others' tables. Another 8 measured centres have no finished calculation.", "known_error": "In tests in HSE06 on a few centres, the largest coupling of the atom with the most spin changed by up to 7% in a cell twice as large (5 centres, in SiC, AlN, Si₃N₄ and HfO₂), by up to 3% with a higher cutoff and finer grids (9 centres), and by under 1% when relaxed further (10). In the first two of those tests, weaker couplings changed by up to 11% and 6%. All of those were at the Γ point. For five more centres in smaller cells of InGaZnO₄, In₂O₃ and ZnO, three of them at a mean-value point, the higher cutoff and finer grids changed none by over 4%. In narrower gaps the spin reaches further, and the errors are larger: for Se⁺ in Si, in PBEsol, 512 sites on a mesh changed the nearest Si's coupling by about 20%, and a weaker one by over a factor of two. Each PAW file was tested on a few small radicals or free ions, against all-electron X2C in PySCF in the same functional, with the coupling's operator by our own code. Each isotope below has VASP's error in a for the worst test with s-like spin, and for the worst with pure p or d spin, whose a comes from polarisation alone, where there was such a test. Those errors are percentages of the all-electron HSE06 value, and a positive one lies on the side away from zero. With p or d spin, much of r²SCAN's and PBEsol's difference from HSE06 in a is this error in the core's treatment, so b and the atoms' spins compare the functionals more fairly. The field gradients weren't tested in that way. Quadrupole couplings of B, Zn, Ga, Ge and In may be somewhat off. Searching 61 defects again, with three times the random moves, found a lower state at 7 of their 183 stable charges (4%).", "definitions": "Couplings are for H = S·A·I, with the state's whole spin S, and include the sign of the isotope's magnetic moment. The isotropic part a is the contact term. The axial part b is half of the dipolar principal value of largest size, so an axial tensor has a + 2b along its axis and a − b across it. At g = 2, 28.0 MHz splits a line by 1 mT. Vzz is the electric field gradient's principal value of largest size, and η is |Vxx − Vyy|/|Vzz|. In the methods other than HSE06, b and Vzz are from the principal values whose axes lie nearest to HSE06's. An atom's spin is the net spin, in electrons, of all the space that is nearer to it than to any other atom, so a vacancy's is shared among its neighbours. The parts by angular momentum are those within its PAW sphere, which misses much of a diffuse orbital and can take in some of a neighbour's. Places are in Å from the defect's middle. They and the axes are in the Cartesian frame of the primitive cell below. A small v is a vacancy.", "structure_in_HSE06": {"in_words": "One Cd lies on a 4-fold site of Ga, with 4 P at 2.48 to 2.52 Å. One Mg lies on a 4-fold site of Ga, with 4 P at 2.45 to 2.49 Å. Those two atoms are 3.80 Å apart.", "atoms_as_element_x_y_z_spin": ["Cd -1.34 0.01 1.34 0.04", "Mg 1.34 -0.01 -1.34 0.03", "P 2.79 1.38 0.07 0.00", "P -0.07 1.38 -2.79 0.00", "P -2.79 1.40 -0.11 0.01", "P 0.11 1.40 2.79 0.01", "P 2.75 -1.48 -2.76 0.08", "P 0.01 -1.64 -0.01 0.35", "P -2.76 -1.52 2.76 0.14"]}, "spin_on_all_atoms_by_element": {"HSE06": {"Cd": 0.04, "Ga": 0.04, "Mg": 0.03, "P": 0.89}, "DD-PBE0": {"Cd": 0.04, "Ga": 0.06, "Mg": 0.03, "P": 0.88}, "r²SCAN": {"Cd": 0.04, "Ga": 0.04, "Mg": 0.03, "P": 0.89}, "PBEsol": {"Cd": 0.04, "Ga": 0.09, "Mg": 0.02, "P": 0.85}, "PBEsol on the mesh": {"Cd": 0.04, "Ga": 0.09, "Mg": 0.02, "P": 0.85}}, "isotopes": {"¹¹¹Cd": {"I": "1/2", "γ/2π_MHz/T": -9.069, "natural_abundance_percent": 12.8, "tests_on_radicals": {"with s-like spin": {"all_electron_a_in_HSE06_MHz": -3658, "VASP's_error_percent": {"HSE06": -2, "r²SCAN": -4, "PBEsol": 2}}, "VASP's_error_in_b_in_HSE06_percent": 3}}, "²⁵Mg": {"I": "5/2", "γ/2π_MHz/T": -2.608, "Q_barn": 0.199, "natural_abundance_percent": 10.0, "tests_on_radicals": {"with s-like spin": {"all_electron_a_in_HSE06_MHz": -177, "VASP's_error_percent": {"HSE06": 0, "r²SCAN": -6, "PBEsol": 0}}, "VASP's_error_in_b_in_HSE06_percent": 1}}, "³¹P": {"I": "1/2", "γ/2π_MHz/T": 17.251, "natural_abundance_percent": 100.0, "tests_on_radicals": {"with s-like spin": {"all_electron_a_in_HSE06_MHz": 1159, "VASP's_error_percent": {"HSE06": 2, "r²SCAN": -4, "PBEsol": 3}}, "with pure p spin": {"all_electron_a_in_HSE06_MHz": 131, "VASP's_error_percent": {"HSE06": 14, "r²SCAN": -21, "PBEsol": 31}}, "VASP's_error_in_b_in_HSE06_percent": -1}}, "⁶⁹Ga": {"I": "3/2", "γ/2π_MHz/T": 10.248, "Q_barn": 0.171, "natural_abundance_percent": 60.108, "tests_on_radicals": {"with s-like spin": {"all_electron_a_in_HSE06_MHz": 1783, "VASP's_error_percent": {"HSE06": 1, "r²SCAN": -4, "PBEsol": 1}}, "with pure p spin": {"all_electron_a_in_HSE06_MHz": -310, "VASP's_error_percent": {"HSE06": 6, "r²SCAN": 39, "PBEsol": 2}}, "VASP's_error_in_b_in_HSE06_percent": 3}}}, "about_the_shells": "No symmetry was imposed on the runs. The approximate point group has those of the crystal's operations that keep the nearby atoms within 0.07 Å (0.2 Å in a flexible network, if its bonds match), and the main spins and their couplings within 15%, in HSE06 or on a mesh if one was run. Spins and tensors are averaged over it, since the supercell and its k-point often have less symmetry than the defect. Where they split like nuclei by more than that, the group found is too low. A shell is the nuclei of one element that lie about as far from the defect's middle and whose principal values match within about 5% of the largest, by symmetry or by chance. Its values are their mean, and its place, neighbours and axis are those of one of them. Only the defect's own atoms, those with the most spin and the most strongly coupled are given, and none that lies nearly as close to the defect's image in the next cell. The values are for one frozen structure, whose spin can be gathered on fewer atoms than ESR finds. A real centre that hops or tunnels between like distortions shows their average, and one on another of the host's sites may differ.", "approximate_point_group": "Cs", "shells": [{"nucleus": "¹¹¹Cd", "count": 1, "role": "the defect's own", "place_Å": "-1.34 0.01 1.34", "from_the_nearest_atom_with_the_most_spin_Å": 2.52, "neighbours": "4 P at 2.48 to 2.52 Å", "spin_on_each_atom": {"HSE06": 0.043, "DD-PBE0": 0.04, "r²SCAN": 0.038, "PBEsol": 0.036, "PBEsol on the mesh": 0.036}, "spin_in_its_sphere_in_HSE06": {"s": -0.005, "p": 0.023, "d": 0.017, "f": 0.001}, "isotropic_a_MHz": {"HSE06": 159, "DD-PBE0": 110, "r²SCAN": 106, "PBEsol": 50.9, "PBEsol on the mesh": 50.5}, "axial_b_MHz": {"HSE06": -31.0, "DD-PBE0": -26.3, "r²SCAN": -24.9, "PBEsol": -20.9, "PBEsol on the mesh": -18.9}, "principal_values_in_HSE06_MHz": [197, 184, 97.1], "axis_of_b_in_HSE06": "-0.68 0.25 0.68"}, {"nucleus": "²⁵Mg", "count": 1, "role": "the defect's own", "place_Å": "1.34 -0.01 -1.34", "from_the_nearest_atom_with_the_most_spin_Å": 2.49, "neighbours": "4 P at 2.45 to 2.49 Å", "spin_on_each_atom": {"HSE06": 0.029, "DD-PBE0": 0.026, "r²SCAN": 0.025, "PBEsol": 0.024, "PBEsol on the mesh": 0.023}, "spin_in_its_sphere_in_HSE06": {"s": -0.001, "p": 0.004, "d": 0.002}, "isotropic_a_MHz": {"HSE06": 2.61, "DD-PBE0": 1.87, "r²SCAN": 1.18, "PBEsol": 0.62, "PBEsol on the mesh": 0.53}, "axial_b_MHz": {"HSE06": -0.95, "DD-PBE0": -0.8, "r²SCAN": -0.78, "PBEsol": -0.64, "PBEsol on the mesh": -0.58}, "principal_values_in_HSE06_MHz": [3.56, 3.54, 0.71], "axis_of_b_in_HSE06": "-0.63 -0.47 0.63", "quadrupole_coupling_eQVzz/h_MHz": {"HSE06": 5.67, "DD-PBE0": 5.13, "r²SCAN": 5.02, "PBEsol": 4.53, "PBEsol on the mesh": 4.32}, "η_in_HSE06": 0.18}, {"nucleus": "³¹P", "count": 1, "role": "the one with the most spin in HSE06", "place_Å": "0.01 -1.64 -0.01", "neighbours": "2 Ga at 2.30 to 2.31 Å, 1 Mg at 2.49 Å and 1 Cd at 2.52 Å", "spin_on_each_atom": {"HSE06": 0.347, "DD-PBE0": 0.281, "r²SCAN": 0.276, "PBEsol": 0.213, "PBEsol on the mesh": 0.203}, "spin_in_its_sphere_in_HSE06": {"s": 0.007, "p": 0.2}, "isotropic_a_MHz": {"HSE06": 64.9, "DD-PBE0": 43.2, "r²SCAN": 94.2, "PBEsol": 45.5, "PBEsol on the mesh": 43.2}, "axial_b_MHz": {"HSE06": 131, "DD-PBE0": 106, "r²SCAN": 101, "PBEsol": 79.3, "PBEsol on the mesh": 71.3}, "principal_values_in_HSE06_MHz": [326, -67.1, -64.4], "axis_of_b_in_HSE06": "-0.71 0.02 0.71"}, {"nucleus": "³¹P", "count": 1, "place_Å": "-2.76 -1.52 2.76", "from_the_nearest_atom_with_the_most_spin_Å": 3.92, "neighbours": "3 Ga at 2.33 to 2.35 Å and 1 Cd at 2.52 Å", "spin_on_each_atom": {"HSE06": 0.143, "DD-PBE0": 0.131, "r²SCAN": 0.13, "PBEsol": 0.109, "PBEsol on the mesh": 0.099}, "spin_in_its_sphere_in_HSE06": {"s": 0.005, "p": 0.086}, "isotropic_a_MHz": {"HSE06": 74.0, "DD-PBE0": 56.5, "r²SCAN": 83.5, "PBEsol": 51.9, "PBEsol on the mesh": 47.7}, "axial_b_MHz": {"HSE06": 56.0, "DD-PBE0": 50.9, "r²SCAN": 49.3, "PBEsol": 42.0, "PBEsol on the mesh": 36.7}, "principal_values_in_HSE06_MHz": [186, 18.7, 17.2], "axis_of_b_in_HSE06": "-0.66 -0.36 0.66"}, {"nucleus": "³¹P", "count": 1, "place_Å": "2.75 -1.48 -2.76", "from_the_nearest_atom_with_the_most_spin_Å": 3.89, "neighbours": "3 Ga at 2.33 to 2.35 Å and 1 Mg at 2.48 Å", "spin_on_each_atom": {"HSE06": 0.076, "DD-PBE0": 0.074, "r²SCAN": 0.073, "PBEsol": 0.067, "PBEsol on the mesh": 0.059}, "spin_in_its_sphere_in_HSE06": {"s": 0.003, "p": 0.047}, "isotropic_a_MHz": {"HSE06": 48.7, "DD-PBE0": 38.2, "r²SCAN": 56.4, "PBEsol": 35.9, "PBEsol on the mesh": 33.8}, "axial_b_MHz": {"HSE06": 30.8, "DD-PBE0": 29.5, "r²SCAN": 28.6, "PBEsol": 26.2, "PBEsol on the mesh": 22.2}, "principal_values_in_HSE06_MHz": [110, 18.5, 17.2], "axis_of_b_in_HSE06": "-0.67 0.31 0.67"}, {"nucleus": "⁶⁹Ga", "count": 2, "place_Å": "-1.38 -2.85 -1.39", "from_the_nearest_atom_with_the_most_spin_Å": 2.3, "neighbours": "4 P at 2.30 to 2.37 Å", "spin_on_each_atom": {"HSE06": -0.002, "DD-PBE0": 0.001, "r²SCAN": -0.001, "PBEsol": 0.003, "PBEsol on the mesh": 0.003}, "spin_in_its_sphere_in_HSE06": {"s": -0.003, "p": -0.008, "d": 0.008}, "isotropic_a_MHz": {"HSE06": -46.2, "DD-PBE0": -35.8, "r²SCAN": -35.9, "PBEsol": -24.7, "PBEsol on the mesh": -24.0}, "axial_b_MHz": {"HSE06": -1.22, "DD-PBE0": -1.06, "r²SCAN": -1.39, "PBEsol": -0.96, "PBEsol on the mesh": -0.86}, "principal_values_in_HSE06_MHz": [-48.7, -45.2, -44.8], "axis_of_b_in_HSE06": "0.61 0.44 0.66"}, {"nucleus": "³¹P", "count": 1, "place_Å": "-5.45 -1.42 5.44", "from_the_nearest_atom_with_the_most_spin_Å": 7.72, "neighbours": "4 Ga at 2.36 to 2.37 Å", "spin_on_each_atom": {"HSE06": 0.031, "DD-PBE0": 0.031, "r²SCAN": 0.032, "PBEsol": 0.03, "PBEsol on the mesh": 0.023}, "spin_in_its_sphere_in_HSE06": {"s": 0.001, "p": 0.02}, "isotropic_a_MHz": {"HSE06": 16.2, "DD-PBE0": 13.5, "r²SCAN": 23.5, "PBEsol": 14.7, "PBEsol on the mesh": 14.4}, "axial_b_MHz": {"PBEsol": 12.6, "PBEsol on the mesh": 9.1}, "principal_values_in_HSE06_MHz": [42.3, 3.48, 2.91], "axis_of_b_in_HSE06": "-0.68 -0.25 0.68"}, {"nucleus": "³¹P", "count": 2, "place_Å": "0.01 -4.18 -2.76", "from_the_nearest_atom_with_the_most_spin_Å": 3.75, "neighbours": "4 Ga at 2.35 to 2.37 Å", "spin_on_each_atom": {"HSE06": 0.021, "DD-PBE0": 0.02, "r²SCAN": 0.02, "PBEsol": 0.018, "PBEsol on the mesh": 0.018}, "spin_in_its_sphere_in_HSE06": {"s": 0.001, "p": 0.013}, "isotropic_a_MHz": {"HSE06": 9.67, "DD-PBE0": 7.17, "r²SCAN": 12.8, "PBEsol": 7.08, "PBEsol on the mesh": 7.39}, "axial_b_MHz": {"HSE06": 9.38, "DD-PBE0": 8.84, "r²SCAN": 8.61, "PBEsol": 7.69, "PBEsol on the mesh": 7.36}, "principal_values_in_HSE06_MHz": [28.4, 0.36, 0.22], "axis_of_b_in_HSE06": "-0.54 0.49 0.69"}], "agreement_between_methods": {"about": "Each is against HSE06. The overlap is 1 − Σ|s − s′|/Σ(|s| + |s′|) over all atoms, and is 1 where their spins are the same. The counts and the mean are over the shells above that have a principal value of 5 MHz or more in HSE06, and the mean is of the changes' sizes, in the principal value whose axis lies nearest to that of HSE06's largest.", "DD-PBE0": {"overlap_of_the_atoms'_spins": 0.91, "shells_with_the_same_sign_of_a": "7 of 7", "same_strongest_shell": true, "mean_change_in_the_largest_principal_value_percent": 17}, "r²SCAN": {"overlap_of_the_atoms'_spins": 0.9, "shells_with_the_same_sign_of_a": "7 of 7", "same_strongest_shell": true, "mean_change_in_the_largest_principal_value_percent": 12}, "PBEsol": {"overlap_of_the_atoms'_spins": 0.81, "shells_with_the_same_sign_of_a": "7 of 7", "same_strongest_shell": true, "mean_change_in_the_largest_principal_value_percent": 31}}, "host_crystal": {"space_group": "F-43m", "primitive_cell_Å": ["2.7260 -2.7260 0.0000", "-2.7260 0.0000 -2.7260", "2.7260 2.7260 0.0000"], "supercell_matrix": [[-3, -6, -3], [-3, 0, 3], [-3, 0, -3]], "nearest_image_Å": 16.4}, "run_times": ["a rough start in PBEsol or PBEsol+U, an HSE06 relaxation, and the couplings in HSE06 and then in the three other methods, and in PBEsol on a mesh, in VASP (216 atoms): 10,905 s on 32 vCPUs (Intel Xeon)."]}